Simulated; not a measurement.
{"formula": "CaVO3", "space_group": "P-1", "property": "refractive index and optical absorption", "method": {"name": "r²SCAN+U by independent particles, moved to HSE06's gap, without excitons, local fields, phonons or spin–orbit coupling", "program": "our DFT code", "known_error": "We have no test on magnets, and in our tests on 54 other crystals with direct gaps over 1.2 eV, it missed the refractive index measured below the gap by 3% on average."}, "notes": ["The onsets share the error of HSE06's gap. In our tests on seven magnetic oxides of Ti or V, HSE06's gap was 0.9 to 2.2 eV wider than the measured one.", "Coordinates of k are in the reciprocal axes of the conventional cell.", "The remaining notes are on the crystal's structure and ground state.", "r²SCAN+U can choose the wrong magnetic order, or give one to a crystal that really has none.", "A U can give moments to a compound with one d electron that really has none, as it does the metal SrVO₃, and VO₂, whose ions really pair."], "caution": "Some of these results are doubtful; see the notes after them.", "structure": {"cell": {"a": 5.181, "b": 5.254, "c": 5.745, "alpha": 62.97, "beta": 65.97, "gamma": 61.8}, "sites": [["Ca", "2i", 0.1436, 0.1322, 0.0939], ["V", "2i", 0.3544, 0.3322, 0.4599], ["O", "2i", 0.0826, 0.4678, 0.2763], ["O", "2i", 0.3088, 0.9367, 0.7155], ["O", "2i", 0.4925, 0.6859, 0.274]], "relaxed_in": "r²SCAN+U (U = 1 eV on V)", "starting_structure": "a calculated one from the Alexandria database"}, "values": {"refractive_index_at_long_wavelengths": 2.08, "electronic_permittivity": 4.34, "refractive_index_at_589_nm": 2.16, "refractive_index_at_589_nm_by_polarisation": {"at 51° from c": 2.01, "at 18° from b": 2.14, "at 27° from a": 2.31}, "birefringence_at_long_wavelengths": 0.257, "birefringence_at_589_nm": 0.301, "abbe_number": 17, "onset_of_direct_absorption_at_1_per_μm_eV": 3.03, "onset_above_band_gap_eV": 0.14, "onset_of_direct_absorption_at_10_per_μm_eV": 3.25, "direct_absorption_at_589_nm_per_μm": 0, "efficiency_of_an_ideal_solar_cell_0.5_μm_thick_by_direct_absorption_percent": 4.2}, "ground_state": {"method": "r²SCAN+U", "program": "our DFT code", "energy_above_hull_meV_per_atom": 65, "magnetic_order": "ferromagnetic", "kind_of_order_is_decided_in_this_method": false}, "repeats": [{"of": "an absorption spectrum", "report": ["Optical spectrum by independent particles, in VASP with r²SCAN+U, on the structure that r²SCAN+U relaxed in our DFT code, without excitons, local fields, phonons or spin–orbit coupling. It takes from our DFT code what the highest bands add to ε₁. VASP's own direct gap at our DFT code's k-point is 1.35 eV, against 1.37 in our DFT code. VASP's spectrum is moved to the first run's gaps in HSE06, which weren't repeated here.", "It gives: Kane energy of the transition across the least direct gap, 0.01 eV; photon energy at which absorption reaches 1 per μm, 3.04 eV; height of the onset of absorption above the band gap, 0.15 eV; absorption coefficient at 589 nm, 0.00 per μm; spread of the onset of absorption between polarisations, 0.12 eV; refractive index at 589 nm, 2.16; birefringence at 589 nm, 0.293; electronic permittivity by independent particles, 4.35; Abbe number, 17.5; long-wave birefringence by independent particles, 0.251; limiting solar efficiency of a film 500 nm thick, 4.1%."]}], "notes_on_the_results": {"notes": ["Every transition is moved up by 1.60 eV, which makes the least direct gap 2.97 eV, as in HSE06. The band gap in HSE06 is 2.89 eV, and without phonons nothing is absorbed between the two.", "The transition across r²SCAN+U's least direct gap, at a point near k = (0.4, 0.34, −0.01), is weak: its Kane energy 2|p|²/m is 0.02 eV, as a mean over polarisations. No transition at that point up to 3.0 eV higher has a mean Kane energy of 1 eV.", "Some polarisation reaches 1 per μm at 2.98 eV, and at 3.11 eV all of them do, a spread of 0.14 eV. The first polarisation lies at 54° from a and the last at 51° from c, 50° apart. In between, the strongest absorption falls back to 1.7 per μm, at 3.04 eV.", "Up to 10 eV, the mean ε₂, smoothed, has peaks of 1.3 at 3.3 eV, 4.3 at 6.1 eV and 7.2 at 8.0 eV.", "Sunlight (AM1.5G) offers 2.5 mA/cm² above the band gap of 2.89 eV, of which a film 500 nm thick on a mirror, with no reflection at its front, absorbs 1.8 by direct transitions. With only the radiative loss of a perfect absorber with that gap, a film's efficiency would be 4.2%. That is as uncertain as the absorption near the edge.", "The shift exceeds the gap that it corrects, so the strength of the absorption near the edge is uncertain. Where that absorption is strong, the index is uncertain too, even at long wavelengths. In a magnet one shift for all transitions is crude, and those within an ion's own shell, which colour many such crystals, are missing.", "The remaining notes are on the crystal's structure and ground state.", "The crystal lies 65 meV per atom above another structure of this formula, one from the Materials Project in space group P2_1/c.", "The magnetic order is undecided, since the lowest states are too close to rank with confidence.", "The gap depends on the order: in r²SCAN+U and on the same k-points, another state, with opposed spins and no net moment, has a gap that is 0.12 eV wider."]}, "run_times": {"this_property": ["Our DFT code, HSE06 single point with band energies (10 atoms, 4×4×4 k-mesh, bands at 3 k-points, spin-polarised): 39 s on 16 vCPUs (AMD EPYC).", "Our DFT code, r²SCAN+U single point with independent-particle optics, 2 runs (10 atoms, 392 k-points, spin-polarised): 57 s (1 k-point for the optics, 34 empty bands) and 4.3 min (48 empty bands) on 16 vCPUs (AMD EPYC).", "Together these used 94 vCPU-minutes."]}}